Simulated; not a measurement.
{"formula": "Sr2Ti2O5", "space_group": "Cc", "property": "effective masses", "method": {"name": "r²SCAN+U without spin–orbit coupling or phonons, as the bare bands' conductivity masses, averaged over each edge's carriers at 300 K", "program": "The DFT code and BoltzTraP2 26.3.1"}, "notes": ["A carrier's mass is the harmonic mean over directions.", "The distance to the next band is the least at one k-point, among the states within 0.1 eV of the edge.", "A density-of-states mass is that of one band with both spins which would hold as many carriers.", "The moments are held in their order, which a real crystal may have lost at 300 K. Another order, even of nearly the same energy, can halve or double a heavy mass.", "These masses can depend strongly on the U, and with the same U two codes differed by a quarter in one of our tests. Real carriers in such a crystal may hop as small polarons, which are left out.", "Coordinates of k are in the reciprocal axes of the conventional cell.", "The remaining notes are on the crystal's structure and ground state.", "r²SCAN+U can choose the wrong magnetic order, or give one to a crystal that really has none.", "A U can give moments to a compound with one d electron that really has none, as it does the metal SrVO₃, and VO₂, whose ions really pair.", "With a U, an order of the d orbitals can distort a crystal far more than it really does."], "caution": "Some of these results are doubtful; see the notes after them.", "values": {"electron_mass_mₑ": 0.99, "electron_masses_by_direction_mₑ": {"along b": 0.63, "at 3° from c": 0.88, "at 3° from the normal to the bc plane": 3.5}, "electron_density_of_states_mass_mₑ": 0.72, "effective_density_of_conduction_states_at_300_K_per_cm3": 1.5e+19, "conduction_bottom_at": "Γ", "distance_to_the_next_conduction_band_of_its_spin_eV": 0.12, "distance_to_the_conduction_bottom_of_the_other_spin_eV": 0.18, "hole_mass_mₑ": 5.9, "hole_masses_by_direction_mₑ": {"at 14° from [10−1]": 3.7, "along b": 7.0, "at 29° from the normal to the ab plane": 10}, "hole_density_of_states_mass_mₑ": 8.2, "effective_density_of_valence_states_at_300_K_per_cm3": 5.9e+20, "valence_top_at": "near k = (0.95, 0, −0.39)", "distance_to_the_next_valence_band_of_its_spin_eV": 0.0, "distance_to_the_valence_top_of_the_other_spin_eV": 2.96}, "structure": {"cell": {"a": 16.951, "b": 5.696, "c": 5.593, "beta": 109.23}, "sites": [["Sr", "4a", 0, 0.2329, 0], ["Sr", "4a", 0.2154, 0.2668, 0.2175], ["Ti", "4a", 0.1074, 0.25, 0.6099], ["Ti", "4a", 0.3577, 0.1824, 0.8215], ["O", "4a", 0.102, 0.4917, 0.3604], ["O", "4a", 0.1136, 0.0057, 0.8569], ["O", "4a", 0.245, 0.2818, 0.7524], ["O", "4a", 0.3579, 0.1316, 0.4718], ["O", "4a", 0.4707, 0.2814, 0.9789]], "relaxed_in": "r²SCAN+U (U = 1.4 eV on Ti)", "starting_structure": "a calculated one from the Materials Project"}, "ground_state": {"method": "r²SCAN+U", "program": "dft", "energy_above_hull_meV_per_atom": 60, "magnetic_order": "ferromagnetic", "kind_of_order_is_decided_in_this_method": false}, "notes_on_the_results": {"notes": ["The gap of these bands, 0.62 eV, is well under HSE06's, 1.30, but HSE06 can overstate the gaps of such compounds, so either may be the nearer.", "The remaining notes are on the crystal's structure and ground state.", "The crystal's relaxation began in space group Ima2 with 18 atoms in the primitive cell, and didn't keep that symmetry.", "The lowest calculated mixture of competing phases rests on the fitted energy of Ti, with which that metal's compounds are usually off by 0.1 eV for each of its atoms, and seldom by over 0.3. Alloys and other metal-rich compounds of Ti are left out in r²SCAN+U, and one of them might lower the mixture.", "The magnetic order is undecided, since an order that lay near or below parallel spins in rougher runs has no final run on this structure."], "on_the_method": {"known_error": "We have no test on magnets or on bands as narrow as its holes', whose masses depend strongly on the functional and the U, and whose real carriers often hop as small polarons."}}, "run_times": {"this_property": ["r²SCAN+U single point with band energies, 6 runs (18 atoms, 135 k-points, spin-polarised): from 19 s (bands at 1 k-point) to 1.8 min (bands at 320 k-points) on 16 vCPUs (AMD EPYC), summing to 6.8 min.", "BoltzTraP2, band interpolation and Boltzmann transport (18 atoms, 7 bands, 596 irreducible k-points): 7 s on 4 vCPUs (AMD EPYC).", "Together these used 1.8 vCPU-hours."]}}